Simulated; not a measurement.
{"formula": "Ba4RhO6", "space_group": "R-3c", "property": "surface energy and band edges", "of": {"face": "(1 0 -1 1)", "terminations": ["half a plane of Ba, with 2 O at 0.38 Å beneath it as cut", "half a plane of Ba, with O at 0.78 Å beneath it as cut"]}, "method": {"name": "r²SCAN on a slab, with HSE06 for the band edges that are marked so", "program": "dft", "known_error": "Magnets with a gap are untested, and on ten faces of other crystals ionisation energies were on average 0.8 eV too low in r²SCAN and 0.4 eV off in HSE06, and up to 1.7 and 1.1 too low."}, "notes": ["The slab was started in the crystal's magnetic order, and no other was tried at the face.", "The moments are sizes, for each element's outermost atoms, however deep those lie. Each is within a sphere whose radius is about 0.4 of its atom's shortest bond, so a change in that bond at the face changes the value by that alone.", "The cut leaves half of one plane on each side, and a face that ends in a whole plane can have very different values.", "The cut breaks 22.9 Ba–O (2.61 to 2.91 Å) and 1.9 Rh–O (2.12 Å) bonds per nm², for the two new faces together.", "The slab's two sides differ, so its energy and stress are their means, and any pair of numbers is in the order of the terminations.", "The slab's atoms weren't shaken in DFT, so any distortion that orders the orbitals at the face may have been missed. In our tests with a U on six faces whose ions have a choice of orbitals, shaking lowered two surface energies, by 12 and 23%.", "The slab is bare and stoichiometric. A learned potential (PET-OMat) chose its cut and starting positions, from which r²SCAN relaxed it, with its middle held. A reconstruction may have been missed.", "The remaining notes are on the crystal's structure and ground state.", "r²SCAN can choose the wrong magnetic order, or give one to a crystal that really has none."], "caution": "Some of these results are doubtful; see the notes after them.", "values": {"mean_surface_energy_J_per_m2": 0.95, "ionisation_energy_eV": [3.96, 1.7], "electron_affinity_eV": [3.74, 1.49], "ionisation_energy_hse06_eV": [4.79, 2.47], "electron_affinity_hse06_eV": [3.28, 0.96], "mean_tensile_surface_stress_averaged_over_directions_N_per_m": 0.1, "outer_atoms_move_out_from_slab_middle_A": [{"Ba": -0.27}, {"Ba": -0.34}], "moment_within_spheres_of_topmost_atoms_μB": [{"Rh": 0.78}, {"Rh": 0.0}], "their_moment_within_spheres_in_the_crystal_μB": [{"Rh": 0.51}, {"Rh": 0.51}]}, "structure": {"cell": {"a": 10.223, "c": 12.652}, "sites": [["Ba", "6a", 0, 0, 0.25], ["Ba", "18e", 0.3691, 0, 0.25], ["Rh", "6b", 0, 0, 0], ["O", "36f", 0.0219, 0.176, 0.4064]], "relaxed_in": "r²SCAN", "starting_structure": "a calculated one from the Alexandria database", "slab": {"atoms": 132, "thickness_A": 21.9, "surface_cell": {"a": 10.18, "b": 10.29, "gamma": 90.0}}}, "ground_state": {"method": "r²SCAN", "program": "dft", "energy_above_hull_meV_per_atom": 0, "magnetic_order": "antiferromagnetic"}, "notes_on_the_results": {"notes": ["The ionisation energy lies outside the usual range, so it may be wrong.", "Another cut of this face gives 0.9 J/m², as the mean of its two sides.", "Another cut of this face gives 1.0 J/m².", "The remaining notes are on the crystal's structure and ground state.", "A distortion to a lower symmetry strains the crystal by up to 0.5% and shifts atoms by up to 0.05 Å, which is averaged out in the structure that is given.", "Without a U, the gap in r²SCAN of a compound with moments on an open d shell can be several times too narrow.", "The ground state leaves out spin–orbit coupling, which is strong on Rh, and can change or remove the moments, and with them the order and any gap."]}, "run_times": {"this_property": ["The learned potential PET-OMat, first guess at the structure, which DFT may not use (44 atoms): 7 s on 4 vCPUs (Intel Xeon).", "The learned potential PET-OMat, screening and relaxations of candidate slabs, 5 runs: from 8 s (at most 96 atoms) to 5.0 min (at most 200 atoms, 4 faces) on 16 vCPUs (AMD EPYC), summing to 14 min.", "r²SCAN relaxation in a fixed cell, 9 runs (spin-polarised, cell with vacuum): from 6.9 min (88 atoms, 12 k-points, 7 steps) to 37 min (88 atoms, 9 k-points, 24 steps) on 16 vCPUs (Intel Xeon), summing to 3.0 h.", "r²SCAN relaxation in a fixed cell, 3 runs (spin-polarised, cell with vacuum): from 40 min (132 atoms, 16 k-points, 9 steps) to 56 min (132 atoms, 12 k-points, 12 steps) on 32 vCPUs (Intel Xeon), summing to 2.3 h.", "r²SCAN single point, 18 runs (spin-polarised): from 43 s (44 atoms, 48 k-points) to 30 min (132 atoms, 9 k-points, cell with vacuum) on 16 vCPUs (Intel Xeon), summing to 2.4 h.", "r²SCAN single point, 4 runs (spin-polarised, cell with vacuum): from 17 min (132 atoms, 36 k-points) to 68 min (220 atoms, 24 k-points) on 32 vCPUs, summing to 2.3 h.", "r²SCAN single point with band energies, 5 runs (spin-polarised): from 20 s (44 atoms, 12 k-points, bands at 1 k-point) to 25 min (132 atoms, 12 k-points, bands at 17 k-points, cell with vacuum) on 16 vCPUs (Intel Xeon), summing to 66 min.", "r²SCAN single point with band energies, 2 runs (bands at 14 k-points, spin-polarised, cell with vacuum): 31 min (132 atoms, 36 k-points) and 1.9 h (220 atoms, 24 k-points) on 32 vCPUs (Intel Xeon).", "HSE06 single point with band energies (44 atoms, 12 k-points, bands at 1 k-point, spin-polarised): 1.8 min on 32 vCPUs (Intel Xeon).", "HSE06 single point (88 atoms, 6 k-points, spin-polarised, cell with vacuum): 12 min on 32 vCPUs (Intel Xeon).", "HSE06 single point, 3 runs (88 atoms, 4 k-points, spin-polarised, cell with vacuum): 20 to 24 min each on 16 vCPUs (Intel Xeon), summing to 68 min.", "HSE06 single point, out of memory (132 atoms, 4 k-points, spin-polarised, cell with vacuum): 33 s on 16 vCPUs (Intel Xeon).", "Together these used 358 vCPU-hours.", "These runs were for 5 cuts of its faces together."]}}